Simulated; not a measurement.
{"formula": "CsLu2CuS4", "space_group": "Cmcm", "property": "effective masses", "method": {"name": "r²SCAN without spin–orbit coupling or phonons, as the bare bands' conductivity masses, averaged over each edge's carriers at 300 K", "program": "The DFT code and BoltzTraP2 26.3.1", "known_error": "In our tests against HSE06 with spin–orbit coupling, r²SCAN's mean masses were 8% off for the electrons of 12 semiconductors and 13% off for the holes of nine, which were mostly too light."}, "notes": ["A carrier's mass is the harmonic mean over directions.", "The distance to the next band is the least at one k-point, among the states within 0.1 eV of the edge.", "Coordinates of k are in the reciprocal axes of the conventional cell.", "The remaining notes are on the crystal's structure and ground state.", "r²SCAN puts Cu's and Ag's filled d levels too high, so such a compound's gap is typically 0.6 to 1.1 eV too narrow, and can close."], "caution": "Some of these results are doubtful; see the notes after them.", "values": {"electron_mass_mₑ": 0.6, "electron_masses_by_direction_mₑ": {"along a": 0.28, "along b": 1.1, "along c": 1.8}, "electron_density_of_states_mass_mₑ": 0.82, "effective_density_of_conduction_states_at_300_K_per_cm3": 1.9e+19, "conduction_bottom_at": "zone-boundary point k = (0, 1, 0)", "distance_to_the_next_conduction_band_eV": 0.03, "hole_mass_mₑ": 1.6, "hole_masses_by_direction_mₑ": {"along a": 0.82, "along c": 2.3, "along b": 4.9}, "hole_density_of_states_mass_mₑ": 2.8, "effective_density_of_valence_states_at_300_K_per_cm3": 1.2e+20, "valence_top_at": "Γ", "distance_to_the_next_valence_band_eV": 0.0}, "structure": {"cell": {"a": 3.935, "b": 13.833, "c": 13.676}, "sites": [["Cs", "4c", 0, 0.1063, 0.25], ["Lu", "8f", 0, 0.3661, 0.0616], ["Cu", "4c", 0, 0.8299, 0.25], ["S", "4a", 0, 0, 0], ["S", "4c", 0, 0.4164, 0.25], ["S", "8f", 0, 0.2553, 0.6033]], "relaxed_in": "r²SCAN", "starting_structure": "a calculated one from the Open Quantum Materials Database"}, "ground_state": {"method": "r²SCAN", "program": "dft", "energy_above_hull_meV_per_atom": 26, "magnetic_order": "none"}, "notes_on_the_results": {"notes": ["HSE06 puts the valence top at zone-boundary point k = (0, 1, 0.5), so the holes' masses may differ from these."]}, "run_times": {"this_property": ["r²SCAN single point with band energies, 6 runs (16 atoms, 24 k-points): from 8 s (bands at 42 k-points) to 57 s (bands at 320 k-points) on 16 vCPUs, summing to 2.8 min.", "BoltzTraP2, band interpolation and Boltzmann transport (16 atoms, 7 bands, 437 irreducible k-points): 18 s on 4 vCPUs (Intel Xeon).", "Together these used 46 vCPU-minutes."]}}